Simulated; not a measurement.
{"formula": "InSn2Bi", "space_group": "Fm-3m", "property": "Bader charges", "method": {"name": "r²SCAN+rVV10, with Bader's analysis of the density", "program": "our DFT code", "known_error": "In our tests on over 100 crystals, our DFT code's and VASP's mean charges of an element differed by 0.01 e in the median, and by about 0.3 e at most, in perchlorates, where our DFT code's match a calculation with all the electrons."}, "notes": ["A Bader charge is not an oxidation state: in a salt it's usually smaller, and in an alloy it also counts how the atoms share the space.", "Our own script averages the atoms' charges, and gives any maximum of the density on a bond between two like atoms of a non-metal or metalloid to those atoms.", "Electrons between the atoms, as in an electride, count as an atom's unless the density has a maximum there.", "The values leave out spin–orbit coupling."], "values": {"mean_charges_e": {"In": 0.12, "Sn": -0.02, "Bi": -0.07}, "mean_basin_volumes_Å3": {"In": 25.5, "Sn": 27.8, "Bi": 29.8}}, "structure": {"cell": {"a": 7.627}, "sites": [["In", "4a", 0, 0, 0], ["Sn", "8c", 0.25, 0.25, 0.25], ["Bi", "4b", 0.5, 0.5, 0.5]], "relaxed_in": "r²SCAN+rVV10", "starting_structure": "a calculated one from the Alexandria database"}, "ground_state": {"method": "r²SCAN+rVV10", "program": "our DFT code", "energy_above_hull_meV_per_atom": 182, "magnetic_order": "none"}, "run_times": {"this_property": ["Our DFT code, r²SCAN+rVV10 single point with Bader charges (4 atoms, 2,000 k-points): 19 s on 4 vCPUs (Intel Xeon)."]}}